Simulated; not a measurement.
{"formula": "LiTl3Np2S6", "space_group": "C2/m", "property": "Bader charges", "method": {"name": "r²SCAN+rVV10, with Bader's analysis of the density", "program": "our DFT code", "known_error": "In our tests on over 100 crystals, our DFT code's and VASP's mean charges of an element differed by 0.01 e in the median, and by about 0.3 e at most, in perchlorates, where our DFT code's match a calculation with all the electrons."}, "notes": ["A Bader charge is not an oxidation state: in a salt it's usually smaller, and in an alloy it also counts how the atoms share the space.", "Our own script averages the atoms' charges, and gives any maximum of the density on a bond between two like atoms of a non-metal or metalloid to those atoms.", "The remaining notes are on the crystal's structure and ground state.", "A partly filled 5f shell has several states in r²SCAN, and a calculation can end in one that is up to 0.1 eV per atom above the lowest, with another gap and another ranking of the magnetic orders.", "The ground state's moments on neptunium are the spins alone, without the orbital moments that spin–orbit coupling brings. The real moments on neptunium, and their order, may be quite different, or they may vanish.", "r²SCAN puts the filled 5f levels of neptunium too high and the empty ones too low, so the real gap may be much wider than r²SCAN's. The ground state leaves out spin–orbit coupling, which may narrow or close its gap.", "r²SCAN+rVV10 can choose the wrong magnetic order, or give one to a crystal that really has none."], "structure": {"cell": {"a": 6.879, "b": 11.953, "c": 7.752, "beta": 106.9}, "sites": [["Li", "2a", 0, 0, 0], ["Tl", "2d", 0, 0.5, 0.5], ["Tl", "4h", 0, 0.1602, 0.5], ["Np", "4g", 0, 0.333, 0], ["S", "4i", 0.2781, 0, 0.8077], ["S", "8j", 0.2409, 0.1741, 0.2028]], "relaxed_in": "r²SCAN+rVV10", "starting_structure": "a calculated one from the Alexandria database"}, "values": {"mean_charges_e": {"Li": 0.91, "Tl": 0.6, "Np": 2.02, "S": -1.13}, "mean_basin_volumes_Å3": {"Li": 4.2, "Tl": 29.3, "Np": 19.0, "S": 29.2}}, "ground_state": {"method": "r²SCAN+rVV10", "program": "our DFT code", "energy_above_hull_meV_per_atom": null, "magnetic_order": "antiferromagnetic"}, "notes_on_the_results": {"notes": ["The remaining notes are on the crystal's structure and ground state.", "The f electrons can settle in several states here, and a plain start needn't reach the lowest. So after a first relaxation and search of the magnetic orders, our DFT code searched for it, on coarse settings and with no symmetry imposed. The r²SCAN+rVV10 structure and order were then found again, starting from that search's orbitals. A lower state may still exist, as in a larger cell. The crystal isn't compared with competing phases, since their orbitals weren't searched in that way. The ground state wasn't run with spin–orbit coupling, since such a run can't be started from chosen orbitals here."]}, "run_times": {"this_property": ["Our DFT code, r²SCAN+rVV10 single point with Bader charges (24 atoms, 80 k-points, spin-polarised): 7.4 min on 4 vCPUs (Intel Xeon)."]}}